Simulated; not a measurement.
{"formula": "AuBiSb", "space_group": "P2_13", "property": "Mössbauer parameters", "of": {"nucleus": "121Sb"}, "method": {"name": "r²SCAN+rVV10", "program": "dft", "known_error": "In our tests its isomer shifts missed 16 measured ones by 0.5 mm/s on average, and its quadrupole couplings missed 83 measured ones of various elements, three of them Sb's, by 10% in the median."}, "notes": ["The parameters are for atoms at rest. Velocities are for the γ ray of 37.13 keV. The coupling is eQVzz, for the ground level's tabulated quadrupole moment Q of −543 mb (Stone, IAEA, INDC(NDS)-0833, 2021).", "The isomer shift is against InSb, from the density at the nucleus by a straight line that is fitted to the measured shifts of 16 sites. In our tests that line put InSb itself at +0.47 mm/s, and not at zero. How well it ranks similar crystals hasn't been tested.", "Spin–orbit coupling is left out, which can move the gradients at and beside Au, Bi and Sb. In our tests it moved some heavy elements' by next to nothing, and Bi's in Bi₂Se₃ by over half."], "caution": "Some of these results are doubtful; see the notes after them.", "structure": {"cell": {"a": 6.815}, "sites": [["Au", "4a", 0.01, 0.01, 0.01], ["Bi", "4a", 0.3714, 0.3714, 0.3714], ["Sb", "4a", 0.6235, 0.6235, 0.6235]], "relaxed_in": "r²SCAN+rVV10", "starting_structure": "a calculated one from the Alexandria database"}, "values": {"sites": {"Sb": {"isomer_shift_mm_per_s": -1.78, "quadrupole_coupling_mm_per_s": 1.69, "Vzz_1e21_V_per_m2": -3.86, "asymmetry": 0, "Vzz_axis": "along ⟨111⟩ (towards a neighbouring Bi)"}}}, "ground_state": {"method": "r²SCAN+rVV10", "program": "dft", "energy_above_hull_meV_per_atom": 0, "magnetic_order": "none"}, "notes_on_the_results": {"notes": ["At Sb, a coarser mesh of k-points changes the quadrupole coupling by 0.24 mm/s.", "By Löwdin's projections, Sb's valence shell holds 1.82 s and 3.40 p electrons, of which the p orbital along the axis of Vzz holds 1.09 electrons, and the two across it 1.16 each on average. These counts move charge from anions to cations, so they compare only between sites with like neighbours, and to about 0.03 electron. In our tests an imbalance of under 0.2 electron followed the gradient poorly. In a few test crystals an s electron was worth about −19 mm/s of shift, and a p electron +1."]}, "run_times": {"this_property": ["r²SCAN+rVV10 single point with electric field gradients (12 atoms, 686 k-points): 17 s on 16 vCPUs (AMD EPYC).", "r²SCAN+rVV10 single point with electric field gradients (12 atoms, 250 k-points): 37 s on 4 vCPUs (AMD EPYC).", "r²SCAN+rVV10 single point (12 atoms, 250 k-points): 39 s on 4 vCPUs (AMD EPYC).", "Together these used 9.6 vCPU-minutes."]}}